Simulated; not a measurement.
{"formula": "MgAl2Te4", "space_group": "I-4", "property": "surface energy and band edges", "of": {"face": "(1 1 0)", "terminations": ["Te, with Al at 0.10 Å beneath it as cut", "MgAlTe2, with Te at 2.08 Å beneath it as cut"]}, "method": {"name": "r²SCAN+rVV10 on a slab", "program": "dft"}, "notes": ["The cut breaks 3.9 Al–Te (2.63 Å) and 1.9 Mg–Te (2.80 Å) bonds per nm², for the two new faces together.", "The slab's two sides differ, so its energy and stress are their means, and any pair of numbers is in the order of the terminations.", "The slab is bare and stoichiometric. A learned potential (PET-OMat) chose its cut.", "The values leave out spin–orbit coupling.", "The remaining notes are on the crystal's structure and ground state.", "The gap in r²SCAN+rVV10 is typically 20 to 30% too narrow, by our tests.", "With spin–orbit coupling a gap in r²SCAN+rVV10 is usually too narrow, so it needn't be nearer the real one than the gap without."], "caution": "Some of these results are doubtful; see the notes after them.", "values": {"mean_surface_energy_J_per_m2": null, "ionisation_energy_eV": null, "electron_affinity_eV": null}, "structure": {"cell": {"a": 6.194, "c": 11.756}, "sites": [["Mg", "2a", 0, 0, 0], ["Al", "2b", 0, 0, 0.5], ["Al", "2c", 0, 0.5, 0.25], ["Te", "8g", 0.23, 0.2462, 0.6359]], "relaxed_in": "r²SCAN+rVV10", "starting_structure": "a calculated one, made by putting other elements into a structure from the Materials Project or the Crystallography Open Database and relaxing it with the learned potential PET-OMat", "slab": {"atoms": 42, "thickness_A": 26.3, "surface_cell": {"a": 7.33, "b": 7.33, "gamma": 106.6}}}, "ground_state": {"method": "r²SCAN+rVV10", "program": "dft", "energy_above_hull_meV_per_atom": 0, "magnetic_order": "none"}, "notes_on_the_results": {"notes": ["As cut, the slab has an electric field inside, from a polar cut or from charge that passes between its sides, and it wasn't relaxed. Another termination of this face needn't have one. Such a field tilts a slab's levels, and makes its energy depend on its thickness. So its figures are unreliable, and none is given as a value.", "The remaining notes are on the crystal's structure and ground state.", "Learned potentials relaxed some other structures of this formula and put them higher, and DFT didn't calculate them, so one may still be lower."], "on_the_method": {"known_error": "None applies, since it gives no value."}}, "run_times": {"this_property": ["The learned potential PET-OMat, first guess at the structure, which DFT may not use (7 atoms): 6 s on 4 vCPUs (AMD EPYC).", "The learned potential PET-OMat, screening and relaxations of candidate slabs, 5 runs (at most 128 atoms): from 59 s (1 face) to 4.3 min (13 faces) on 16 vCPUs (AMD EPYC), summing to 9.7 min.", "r²SCAN+rVV10 single point, 19 runs: from 26 s (28 atoms, 8 k-points, cell with vacuum) to 4.0 min (42 atoms, 49 k-points, cell with vacuum) on 16 vCPUs (Intel Xeon), summing to 29 min.", "r²SCAN+rVV10 single point, 6 runs: from 14 s (7 atoms, 54 k-points) to 42 s (28 atoms, 4 k-points, cell with vacuum) on 4 vCPUs (Intel Xeon), summing to 2.4 min.", "r²SCAN+rVV10 relaxation in a fixed cell, 5 runs (cell with vacuum): from 42 s (28 atoms, 6 k-points, 5 steps) to 4.3 min (56 atoms, 25 k-points, 6 steps) on 16 vCPUs (Intel Xeon), summing to 8.8 min.", "r²SCAN+rVV10 single point with band energies, 2 runs (cell with vacuum): 61 s (42 atoms, 8 k-points, bands at 14 k-points) and 5.4 min (56 atoms, 49 k-points, bands at 20 k-points) on 16 vCPUs (Intel Xeon).", "r²SCAN+rVV10 single point with band energies, 2 runs (7 atoms, bands at 1 k-point): 6 s (32 k-points) and 11 s (4×4×4 k-mesh) on 4 vCPUs (Intel Xeon).", "HSE06 single point with band energies (7 atoms, 4×4×4 k-mesh, bands at 3 k-points): 46 s on 16 vCPUs (Intel Xeon).", "HSE06 single point, 2 runs (cell with vacuum): 90 s (28 atoms, 4 k-points) and 7.0 min (42 atoms, 9 k-points) on 16 vCPUs (Intel Xeon).", "Together these used 17 vCPU-hours.", "These runs were for 6 cuts of its faces together."]}}